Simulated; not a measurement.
{"formula": "MgI2", "space_group": "P-3m1", "property": "electric field gradients and quadrupole couplings", "method": {"name": "r²SCAN+rVV10", "program": "dft", "known_error": "In our tests on 74 crystals, 83 quadrupole couplings of various elements lay typically 10% from the measured ones, and within 25% four times in five, though small ones can be far off."}, "notes": ["The gradients are for atoms at rest. Vzz is the tensor's principal value of largest size. A coupling is the size of eQVzz/h, for the isotope's tabulated quadrupole moment Q (Stone, IAEA, INDC(NDS)-0833, 2021).", "Spin–orbit coupling is left out, which can move the gradients at and beside I. In our tests it moved some heavy elements' by next to nothing, and Bi's in Bi₂Se₃ by over half.", "The remaining notes are on the crystal's structure and ground state.", "The gap of a halide in r²SCAN+rVV10 is typically 25 to 35% too narrow, by our tests.", "With spin–orbit coupling a gap in r²SCAN+rVV10 is usually too narrow, so it needn't be nearer the real one than the gap without."], "values": {"sites": {"Mg": {"Vzz_1e21_V_per_m2": 0.0}, "I": {"Vzz_1e21_V_per_m2": -4.35, "asymmetry": 0.0, "Vzz_axis": "along c", "isotope": "127I", "quadrupole_coupling_size_MHz": 72.3, "highest_NQR_line_MHz": 21.7}}}, "structure": {"cell": {"a": 4.154, "c": 6.881}, "sites": [["Mg", "1a", 0, 0, 0], ["I", "2d", "1/3", "2/3", 0.2425]], "relaxed_in": "r²SCAN+rVV10", "starting_structure": "a measured one from the Crystallography Open Database"}, "ground_state": {"method": "r²SCAN+rVV10", "program": "dft", "energy_above_hull_meV_per_atom": 0, "magnetic_order": "none"}, "notes_on_the_results": {"notes": ["By Löwdin's projections, I's p orbital along the axis of Vzz holds 1.90 electrons, and the two across it 1.87 each on average. These counts move charge from anions to cations, so they compare only between sites with like neighbours, and to about 0.03 electron. In our tests an imbalance of under 0.2 electron followed the gradient poorly.", "At Mg, Vzz is under 0.005 in size, and is counted as zero."]}, "run_times": {"this_property": ["r²SCAN+rVV10 single point with electric field gradients (3 atoms, 450 k-points): 8 s on 4 vCPUs (AMD EPYC).", "r²SCAN+rVV10 single point (3 atoms, 450 k-points): 7 s on 4 vCPUs (AMD EPYC).", "Together these used 60 vCPU-seconds."]}}